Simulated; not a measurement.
{"material": "amorphous B₀.₅Sc₀.₅O₀.₉₁N₀.₃₉ on GaN", "family": "amorphous insulators on GaN and silicon carbide", "design": {"channel": "GaN", "host": "Sc", "guest": "B", "share": 0.5, "nitrogen": 0.3}, "what": "one periodic stack of amorphous B₀.₅Sc₀.₅O₀.₉₁N₀.₃₉ and GaN(0001), with two interfaces", "formula": "Ga120Sc28B28H18N144O57", "method": "Quenched from the melt with the learned potential PET-MAD, and partly relaxed in r²SCAN with the channel's inner planes held. The barriers use this stack's line-up, HSE06 edges for the channel, and dielectric-dependent PBE0 edges for the vibrating glass. The channel is two mirrored halves, whose backs are capped with hydrogen and face each other across a gap.", "check_against_measurements": {"summary": "Barriers for holes were compared with 18 photoemission values from three groups, mostly of simple oxides on GaN. A change of insulator within one group's values was 0.63 eV off, against 1.03 eV for predicting no change, but among the metal oxides alone it was hardly better than predicting no change. Barriers for electrons failed the same check (1.6 eV off, no better than no change), and oxynitrides, the interface's own dipole and the other properties are unchecked.", "properties": {"barrier for holes": {"bar": "missed, with an error in a change of 0.63 eV, where 0.5 was allowed and predicting no change gives 1.03", "least_change_taken_as_resolved": "0.65 eV"}}, "failed": {"barrier for electrons": "an error in a change of 1.63 eV, against a bar of 0.50 and 1.60 for predicting no change"}}, "known_limit": "Against 12 measured cases on GaN and SiC, ten of this method's conduction edges were within about 0.8 eV, as often high as low. MgO's was about 3 eV too low, and that of an oxide of Al and Ti 1.5 eV too high. So a change in the barrier for electrons between insulators was no better than predicting none.", "caveats": ["By our own rule, a cell is partly crystallised if its cations' strongest Bragg peak is over half a perfect crystal's. Glassy ones have 0.15 to 0.4 of it, and some lie between.", "The hybrid's gaps of these glasses can miss those of real films by about 2 eV either way. Silica's is 9.9 eV against a measured 8.9 (Afanas'ev and Stesmans, 2000), and MgO's barriers on GaN are 2.3 eV for holes and 0.1 for electrons, against a measured 1.2 and 2.8 (Supardan and colleagues, 2019)."], "quench_ps": 13.8, "partly_crystallised": false, "strongest_bragg_peak_of_the_cations": 0.184, "barriers_ev": {"electrons": 2.405, "holes": -0.074}, "r2scan_gap_at_one_k_point_ev": 1.429, "largest_force_left_ev_angstrom": 0.101, "structure_from_learned_potential": {"lattice_angstrom": [[9.567, 5.524, 0.0], [-9.567, 5.524, 0.0], [0.0, 0.0, 46.824]], "sites_fractional": [["Ga", 0.995, 0.4982, 0.601], ["Ga", 0.167, 0.8472, 0.6008], ["Ga", 0.0001, 0.0082, 0.6005], ["Ga", 0.1671, 0.3561, 0.6029], ["Ga", 0.3399, 0.6775, 0.5985], ["Ga", 0.3377, 0.1758, 0.5981], ["Ga", 0.5017, 0.5043, 0.5983], ["Ga", 0.6677, 0.8328, 0.599], ["Ga", 0.5047, 0.0048, 0.6017], ["Ga", 0.6713, 0.3386, 0.597], ["Ga", 0.8442, 0.6757, 0.5968], ["Ga", 0.8274, 0.1648, 0.5966], ["N", 0.1655, 0.6737, 0.5882], ["N", 0.3386, 0.0074, 0.5866], ["N", 0.1713, 0.183, 0.5881], ["N", 0.3376, 0.508, 0.5861], ["N", 0.5052, 0.8413, 0.5854], ["N", 0.5023, 0.3396, 0.5846], ["N", 0.6699, 0.6669, 0.5855], ["N", 0.8324, 0.9995, 0.5851], ["N", 0.6637, 0.1692, 0.5847], ["N", 0.8366, 0.5058, 0.5842], ["N", 0.0053, 0.8458, 0.5843], ["N", 0.9958, 0.3331, 0.5856], ["Ga", 0.1656, 0.6676, 0.5449], ["Ga", 0.3344, 0.0005, 0.5443], ["Ga", 0.167, 0.1694, 0.545], ["Ga", 0.3332, 0.5, 0.5439], ["Ga", 0.501, 0.8348, 0.5438], ["Ga", 0.5003, 0.3341, 0.5431], ["Ga", 0.6671, 0.6666, 0.5435], ["Ga", 0.8336, 0.9993, 0.5436], ["Ga", 0.6655, 0.1662, 0.5433], ["Ga", 0.8344, 0.5007, 0.5432], ["Ga", 0.0015, 0.8356, 0.5433], ["Ga", 0.0001, 0.3336, 0.5439], ["N", 0.0, 0.5, 0.5301], ["N", 0.1667, 0.8333, 0.5301], ["N", 0.0, 0.0, 0.5301], ["N", 0.1667, 0.3333, 0.5301], ["N", 0.3333, 0.6667, 0.5301], ["N", 0.3333, 0.1667, 0.5301], ["N", 0.5, 0.5, 0.5301], ["N", 0.6667, 0.8333, 0.5301], ["N", 0.5, 0.0, 0.5301], ["N", 0.6667, 0.3333, 0.5301], ["N", 0.8333, 0.6667, 0.5301], ["N", 0.8333, 0.1667, 0.5301], ["Ga", 0.0, 0.5, 0.4883], ["Ga", 0.1667, 0.8333, 0.4883], ["Ga", 0.0, 0.0, 0.4883], ["Ga", 0.1667, 0.3333, 0.4883], ["Ga", 0.3333, 0.6667, 0.4883], ["Ga", 0.3333, 0.1667, 0.4883], ["Ga", 0.5, 0.5, 0.4883], ["Ga", 0.6667, 0.8333, 0.4883], ["Ga", 0.5, 0.0, 0.4883], ["Ga", 0.6667, 0.3333, 0.4883], ["Ga", 0.8333, 0.6667, 0.4883], ["Ga", 0.8333, 0.1667, 0.4883], ["N", 0.1667, 0.6667, 0.4746], ["N", 0.3333, 1.0, 0.4746], ["N", 0.1667, 0.1667, 0.4746], ["N", 0.3333, 0.5, 0.4746], ["N", 0.5, 0.8333, 0.4746], ["N", 0.5, 0.3333, 0.4746], ["N", 0.6667, 0.6667, 0.4746], ["N", 0.8333, 1.0, 0.4746], ["N", 0.6667, 0.1667, 0.4746], ["N", 0.8333, 0.5, 0.4746], ["N", 0.0, 0.8333, 0.4746], ["N", 1.0, 0.3333, 0.4746], ["Ga", 0.1667, 0.6667, 0.4328], ["Ga", 0.3333, 1.0, 0.4328], ["Ga", 0.1667, 0.1667, 0.4328], ["Ga", 0.3333, 0.5, 0.4328], ["Ga", 0.5, 0.8333, 0.4328], ["Ga", 0.5, 0.3333, 0.4328], ["Ga", 0.6667, 0.6667, 0.4328], ["Ga", 0.8333, 1.0, 0.4328], ["Ga", 0.6667, 0.1667, 0.4328], ["Ga", 0.8333, 0.5, 0.4328], ["Ga", 0.0, 0.8333, 0.4328], ["Ga", 1.0, 0.3333, 0.4328], ["N", 0.0, 0.5, 0.4191], ["N", 0.1667, 0.8333, 0.4191], ["N", 0.0, 0.0, 0.4191], ["N", 0.1667, 0.3333, 0.4191], ["N", 0.3333, 0.6667, 0.4191], ["N", 0.3333, 0.1667, 0.4191], ["N", 0.5, 0.5, 0.4191], ["N", 0.6667, 0.8333, 0.4191], ["N", 0.5, 0.0, 0.4191], ["N", 0.6667, 0.3333, 0.4191], ["N", 0.8333, 0.6667, 0.4191], ["N", 0.8333, 0.1667, 0.4191], ["Ga", 0.0, 0.5, 0.3774], ["Ga", 0.1667, 0.8333, 0.3774], ["Ga", 0.0, 0.0, 0.3774], ["Ga", 0.1667, 0.3333, 0.3774], ["Ga", 0.3333, 0.6667, 0.3774], ["Ga", 0.3333, 0.1667, 0.3774], ["Ga", 0.5, 0.5, 0.3774], ["Ga", 0.6667, 0.8333, 0.3774], ["Ga", 0.5, 0.0, 0.3774], ["Ga", 0.6667, 0.3333, 0.3774], ["Ga", 0.8333, 0.6667, 0.3774], ["Ga", 0.8333, 0.1667, 0.3774], ["N", 0.1667, 0.6667, 0.3637], ["N", 0.3333, 1.0, 0.3637], ["N", 0.1667, 0.1667, 0.3637], ["N", 0.3333, 0.5, 0.3637], ["N", 0.5, 0.8333, 0.3637], ["N", 0.5, 0.3333, 0.3637], ["N", 0.6667, 0.6667, 0.3637], ["N", 0.8333, 1.0, 0.3637], ["N", 0.6667, 0.1667, 0.3637], ["N", 0.8333, 0.5, 0.3637], ["N", 0.0, 0.8333, 0.3637], ["N", 1.0, 0.3333, 0.3637], ["H", 0.3333, 1.0, 0.3419], ["H", 0.1667, 0.1667, 0.3419], ["H", 0.3333, 0.5, 0.3419], ["H", 0.5, 0.8333, 0.3419], ["H", 0.6667, 0.6667, 0.3419], ["H", 0.6667, 0.1667, 0.3419], ["H", 0.8333, 0.5, 0.3419], ["H", 0.0, 0.8333, 0.3419], ["H", 1.0, 0.3333, 0.3419], ["Ga", 0.0093, 0.502, 0.0029], ["Ga", 0.1608, 0.8327, 0.9988], ["Ga", 0.0009, 0.0025, 0.9986], ["Ga", 0.1676, 0.3316, 0.0023], ["Ga", 0.3346, 0.6653, 0.0032], ["Ga", 0.3366, 0.1667, 0.0007], ["Ga", 0.4982, 0.4946, 0.0004], ["Ga", 0.6655, 0.8305, 0.0021], ["Ga", 0.4983, 0.9865, 0.997], ["Ga", 0.67, 0.3305, 0.001], ["Ga", 0.8365, 0.6684, 0.0027], ["Ga", 0.8371, 0.1647, 0.9978], ["N", 0.1714, 0.6732, 0.0148], ["N", 0.3351, 0.996, 0.0117], ["N", 0.1691, 0.1651, 0.0144], ["N", 0.3339, 0.497, 0.0144], ["N", 0.5009, 0.8305, 0.0153], ["N", 0.5034, 0.332, 0.014], ["N", 0.6653, 0.6619, 0.0137], ["N", 0.8332, 0.9982, 0.0133], ["N", 0.6655, 0.1579, 0.0117], ["N", 0.8374, 0.5001, 0.014], ["N", 0.0, 0.8379, 0.0145], ["N", 0.9998, 0.3296, 0.015], ["Ga", 0.1674, 0.6684, 0.0562], ["Ga", 0.334, 0.9989, 0.0545], ["Ga", 0.1668, 0.1658, 0.0557], ["Ga", 0.3334, 0.4992, 0.0562], ["Ga", 0.5004, 0.8342, 0.0563], ["Ga", 0.5003, 0.333, 0.0557], ["Ga", 0.6662, 0.6659, 0.0558], ["Ga", 0.8342, 0.0006, 0.0552], ["Ga", 0.6665, 0.1642, 0.0545], ["Ga", 0.8336, 0.4997, 0.0559], ["Ga", 0.0009, 0.8351, 0.0558], ["Ga", 0.9993, 0.332, 0.0561], ["N", 0.0, 0.5, 0.0691], ["N", 0.1667, 0.8333, 0.0691], ["N", 0.0, 0.0, 0.0691], ["N", 0.1667, 0.3333, 0.0691], ["N", 0.3333, 0.6667, 0.0691], ["N", 0.3333, 0.1667, 0.0691], ["N", 0.5, 0.5, 0.0691], ["N", 0.6667, 0.8333, 0.0691], ["N", 0.5, 0.0, 0.0691], ["N", 0.6667, 0.3333, 0.0691], ["N", 0.8333, 0.6667, 0.0691], ["N", 0.8333, 0.1667, 0.0691], ["Ga", 0.0, 0.5, 0.1109], ["Ga", 0.1667, 0.8333, 0.1109], ["Ga", 0.0, 0.0, 0.1109], ["Ga", 0.1667, 0.3333, 0.1109], ["Ga", 0.3333, 0.6667, 0.1109], ["Ga", 0.3333, 0.1667, 0.1109], ["Ga", 0.5, 0.5, 0.1109], ["Ga", 0.6667, 0.8333, 0.1109], ["Ga", 0.5, 0.0, 0.1109], ["Ga", 0.6667, 0.3333, 0.1109], ["Ga", 0.8333, 0.6667, 0.1109], ["Ga", 0.8333, 0.1667, 0.1109], ["N", 0.1667, 0.6667, 0.1246], ["N", 0.3333, 1.0, 0.1246], ["N", 0.1667, 0.1667, 0.1246], ["N", 0.3333, 0.5, 0.1246], ["N", 0.5, 0.8333, 0.1246], ["N", 0.5, 0.3333, 0.1246], ["N", 0.6667, 0.6667, 0.1246], ["N", 0.8333, 1.0, 0.1246], ["N", 0.6667, 0.1667, 0.1246], ["N", 0.8333, 0.5, 0.1246], ["N", 0.0, 0.8333, 0.1246], ["N", 1.0, 0.3333, 0.1246], ["Ga", 0.1667, 0.6667, 0.1664], ["Ga", 0.3333, 1.0, 0.1664], ["Ga", 0.1667, 0.1667, 0.1664], ["Ga", 0.3333, 0.5, 0.1664], ["Ga", 0.5, 0.8333, 0.1664], ["Ga", 0.5, 0.3333, 0.1664], ["Ga", 0.6667, 0.6667, 0.1664], ["Ga", 0.8333, 1.0, 0.1664], ["Ga", 0.6667, 0.1667, 0.1664], ["Ga", 0.8333, 0.5, 0.1664], ["Ga", 0.0, 0.8333, 0.1664], ["Ga", 1.0, 0.3333, 0.1664], ["N", 0.0, 0.5, 0.1801], ["N", 0.1667, 0.8333, 0.1801], ["N", 0.0, 0.0, 0.1801], ["N", 0.1667, 0.3333, 0.1801], ["N", 0.3333, 0.6667, 0.1801], ["N", 0.3333, 0.1667, 0.1801], ["N", 0.5, 0.5, 0.1801], ["N", 0.6667, 0.8333, 0.1801], ["N", 0.5, 0.0, 0.1801], ["N", 0.6667, 0.3333, 0.1801], ["N", 0.8333, 0.6667, 0.1801], ["N", 0.8333, 0.1667, 0.1801], ["Ga", 0.0, 0.5, 0.2219], ["Ga", 0.1667, 0.8333, 0.2219], ["Ga", 0.0, 0.0, 0.2219], ["Ga", 0.1667, 0.3333, 0.2219], ["Ga", 0.3333, 0.6667, 0.2219], ["Ga", 0.3333, 0.1667, 0.2219], ["Ga", 0.5, 0.5, 0.2219], ["Ga", 0.6667, 0.8333, 0.2219], ["Ga", 0.5, 0.0, 0.2219], ["Ga", 0.6667, 0.3333, 0.2219], ["Ga", 0.8333, 0.6667, 0.2219], ["Ga", 0.8333, 0.1667, 0.2219], ["N", 0.1667, 0.6667, 0.2355], ["N", 0.3333, 1.0, 0.2355], ["N", 0.1667, 0.1667, 0.2355], ["N", 0.3333, 0.5, 0.2355], ["N", 0.5, 0.8333, 0.2355], ["N", 0.5, 0.3333, 0.2355], ["N", 0.6667, 0.6667, 0.2355], ["N", 0.8333, 1.0, 0.2355], ["N", 0.6667, 0.1667, 0.2355], ["N", 0.8333, 0.5, 0.2355], ["N", 0.0, 0.8333, 0.2355], ["N", 1.0, 0.3333, 0.2355], ["H", 0.3333, 1.0, 0.2573], ["H", 0.1667, 0.1667, 0.2573], ["H", 0.3333, 0.5, 0.2573], ["H", 0.5, 0.8333, 0.2573], ["H", 0.6667, 0.6667, 0.2573], ["H", 0.6667, 0.1667, 0.2573], ["H", 0.8333, 0.5, 0.2573], ["H", 0.0, 0.8333, 0.2573], ["H", 1.0, 0.3333, 0.2573], ["Sc", 0.6613, 0.6396, 0.9393], ["B", 0.7187, 0.3854, 0.787], ["N", 0.9056, 0.1435, 0.781], ["Sc", 0.7131, 0.6653, 0.658], ["O", 0.6517, 0.7854, 0.6376], ["O", 0.2793, 0.5341, 0.73], ["B", 0.0655, 0.9578, 0.696], ["B", 0.1142, 0.9912, 0.65], ["O", 0.0111, 0.5668, 0.8641], ["O", 0.4887, 0.4833, 0.9601], ["O", 0.8222, 0.7719, 0.7635], ["O", 0.0922, 0.6612, 0.8094], ["N", 0.1697, 0.8989, 0.641], ["Sc", 0.9978, 0.451, 0.8249], ["B", 0.4923, 0.8176, 0.836], ["O", 0.4131, 0.7597, 0.8612], ["B", 0.6647, 0.05, 0.6512], ["Sc", 0.2146, 0.6196, 0.8757], ["N", 0.8899, 0.1883, 0.9569], ["O", 0.6672, 0.4911, 0.9182], ["O", 0.3038, 0.7627, 0.7624], ["B", 0.0232, 0.1895, 0.9577], ["B", 0.5202, 0.1323, 0.7743], ["O", 0.9712, 0.9964, 0.704], ["N", 0.4852, 0.9165, 0.9562], ["O", 0.6197, 0.403, 0.8041], ["N", 0.5549, 0.5908, 0.8672], ["O", 0.7619, 0.793, 0.9097], ["O", 0.4644, 0.0938, 0.8004], ["Sc", 0.3213, 0.9899, 0.8801], ["O", 0.3641, 0.9843, 0.7053], ["N", 0.9526, 0.9912, 0.8914], ["Sc", 0.2871, 0.8723, 0.8021], ["N", 0.6622, 0.3619, 0.6377], ["B", 0.8842, 0.8431, 0.8923], ["O", 0.8771, 0.7057, 0.821], ["B", 0.7955, 0.4394, 0.6506], ["O", 0.3637, 0.6841, 0.6386], ["O", 0.6785, 0.9882, 0.903], ["N", 0.5053, 0.4675, 0.6436], ["B", 0.4734, 0.4831, 0.8829], ["O", 0.4968, 0.1271, 0.8639], ["B", 0.9718, 0.7108, 0.9494], ["O", 0.43, 0.8132, 0.8111], ["Sc", 0.7865, 0.8604, 0.7268], ["N", 0.8034, 0.4001, 0.7268], ["O", 0.1511, 0.8871, 0.7718], ["Sc", 0.1775, 0.0275, 0.9407], ["B", 0.6711, 0.281, 0.7363], ["O", 0.8049, 0.3561, 0.8068], ["Sc", 0.1697, 0.5559, 0.7599], ["N", 0.9291, 0.4582, 0.6408], ["O", 0.8084, 0.3335, 0.9049], ["N", 0.016, 0.0528, 0.9579], ["Sc", 0.0323, 0.7417, 0.8461], ["O", 0.1551, 0.3145, 0.961], ["Sc", 0.8244, 0.5168, 0.89], ["B", 0.8914, 0.5137, 0.7471], ["B", 0.1094, 0.3037, 0.8494], ["B", 0.8085, 0.4548, 0.701], ["O", 0.7867, 0.1198, 0.6353], ["O", 0.2245, 0.9037, 0.8423], ["B", 0.2307, 0.5913, 0.649], ["N", 0.2196, 0.1053, 0.8976], ["N", 0.4106, 0.5562, 0.6857], ["Sc", 0.5217, 0.3069, 0.9355], ["Sc", 0.3619, 0.0255, 0.6618], ["N", 0.03, 0.6194, 0.7445], ["B", 0.011, 0.3946, 0.652], ["B", 0.5247, 0.3433, 0.6419], ["Sc", 0.534, 0.8, 0.6703], ["O", 0.6851, 0.3315, 0.9619], ["N", 0.1492, 0.4515, 0.6376], ["B", 0.4366, 0.4994, 0.6645], ["O", 0.1951, 0.5322, 0.9139], ["Sc", 0.8714, 0.3696, 0.9442], ["O", 0.6354, 0.88, 0.8417], ["B", 0.2675, 0.2531, 0.8887], ["Sc", 0.3177, 0.486, 0.936], ["Sc", 0.7894, 0.0695, 0.8223], ["Sc", 0.9625, 0.7194, 0.7821], ["B", 0.6838, 0.7184, 0.7738], ["O", 0.8786, 0.6961, 0.6363], ["N", 0.0151, 0.0258, 0.6405], ["O", 0.9721, 0.2964, 0.6724], ["N", 0.1129, 0.8193, 0.9585], ["Sc", 0.6622, 0.1495, 0.8876], ["N", 0.4871, 0.1042, 0.9202], ["Sc", 0.6191, 0.2558, 0.8324], ["O", 0.1651, 0.447, 0.8514], ["N", 0.5216, 0.999, 0.6433], ["Sc", 0.0314, 0.6962, 0.6632], ["O", 0.3581, 0.6639, 0.9634], ["B", 0.4679, 0.0706, 0.7228], ["O", 0.6353, 0.8075, 0.9625], ["O", 0.8479, 0.6936, 0.9622], ["Sc", 0.8266, 0.9956, 0.9277], ["O", 0.6017, 0.733, 0.7533], ["O", 0.0541, 0.8293, 0.702], ["O", 0.4544, 0.0306, 0.7515], ["O", 0.4073, 0.2108, 0.6395], ["O", 0.1777, 0.6463, 0.6687], ["O", 0.6976, 0.43, 0.858], ["O", 0.6932, 0.0068, 0.6772], ["O", 0.7027, 0.7614, 0.6914], ["Sc", 0.5171, 0.8517, 0.7578], ["O", 0.3423, 0.1737, 0.961], ["Sc", 0.9123, 0.0971, 0.6689], ["B", 0.006, 0.256, 0.797], ["O", 0.8155, 0.5133, 0.7709], ["B", 0.375, 0.6145, 0.7105], ["O", 0.5824, 0.1939, 0.7149], ["N", 0.8066, 0.5177, 0.6778], ["O", 0.9147, 0.7492, 0.8809], ["O", 0.4475, 0.7608, 0.7116], ["O", 0.6336, 0.6686, 0.7995], ["N", 0.3836, 0.3781, 0.9013], ["B", 0.489, 0.0092, 0.9369], ["B", 0.4964, 0.7784, 0.9505], ["B", 0.7787, 0.0627, 0.7671], ["O", 0.1776, 0.049, 0.6782], ["Sc", 0.6715, 0.5697, 0.8301], ["O", 0.0815, 0.3987, 0.7887], ["N", 0.6369, 0.2629, 0.7654], ["O", 0.4914, 0.707, 0.9233], ["O", 0.7417, 0.1772, 0.8486], ["N", 0.0062, 0.2305, 0.8279], ["N", 0.1513, 0.2304, 0.8705], ["B", 0.0894, 0.092, 0.8834], ["O", 0.6598, 0.0053, 0.7852], ["O", 0.961, 0.6191, 0.9285], ["Sc", 0.192, 0.8245, 0.7358], ["Sc", 0.5904, 0.7899, 0.8829], ["Sc", 0.1802, 0.6847, 0.9369], ["O", 0.0455, 0.5104, 0.9648], ["O", 0.2404, 0.7961, 0.9005], ["O", 0.7401, 0.0063, 0.7397]]}, "structure_after_r2scan": {"lattice_angstrom": [[9.567, 5.524, 0.0], [-9.567, 5.524, 0.0], [0.0, 0.0, 46.824]], "sites_fractional": [["Ga", 0.9934, 0.4958, 0.6011], ["Ga", 0.1659, 0.8447, 0.6007], ["Ga", 0.9987, 0.0055, 0.6005], ["Ga", 0.1659, 0.3532, 0.6027], ["Ga", 0.3392, 0.6753, 0.5986], ["Ga", 0.3366, 0.1729, 0.5983], ["Ga", 0.5006, 0.5018, 0.5986], ["Ga", 0.6667, 0.8301, 0.5993], ["Ga", 0.5036, 0.0029, 0.6015], ["Ga", 0.6702, 0.3362, 0.5967], ["Ga", 0.8429, 0.6738, 0.597], ["Ga", 0.8265, 0.1618, 0.5968], ["N", 0.1646, 0.6711, 0.5881], ["N", 0.3376, 0.0054, 0.5863], ["N", 0.1706, 0.1805, 0.588], ["N", 0.3368, 0.5061, 0.5859], ["N", 0.5044, 0.8389, 0.5854], ["N", 0.501, 0.3374, 0.5844], ["N", 0.6687, 0.6645, 0.5853], ["N", 0.8313, 0.9969, 0.5849], ["N", 0.6635, 0.1674, 0.5845], ["N", 0.8356, 0.504, 0.5841], ["N", 0.0042, 0.8435, 0.5842], ["N", 0.9944, 0.3308, 0.5855], ["Ga", 0.1654, 0.6673, 0.5451], ["Ga", 0.3343, 0.0004, 0.5444], ["Ga", 0.167, 0.1693, 0.5452], ["Ga", 0.3333, 0.5, 0.5441], ["Ga", 0.501, 0.8347, 0.544], ["Ga", 0.5001, 0.334, 0.5432], ["Ga", 0.667, 0.6662, 0.5437], ["Ga", 0.8334, 0.9989, 0.5437], ["Ga", 0.6655, 0.1659, 0.5434], ["Ga", 0.8343, 0.5007, 0.5433], ["Ga", 0.0012, 0.8353, 0.5435], ["Ga", 0.9997, 0.3333, 0.5441], ["N", 0.0, 0.5, 0.5301], ["N", 0.1667, 0.8333, 0.5301], ["N", 0.0, 0.0, 0.5301], ["N", 0.1667, 0.3333, 0.5301], ["N", 0.3333, 0.6667, 0.5301], ["N", 0.3333, 0.1667, 0.5301], ["N", 0.5, 0.5, 0.5301], ["N", 0.6667, 0.8333, 0.5301], ["N", 0.5, 0.0, 0.5301], ["N", 0.6667, 0.3333, 0.5301], ["N", 0.8333, 0.6667, 0.5301], ["N", 0.8333, 0.1667, 0.5301], ["Ga", 0.0, 0.5, 0.4883], ["Ga", 0.1667, 0.8333, 0.4883], ["Ga", 0.0, 0.0, 0.4883], ["Ga", 0.1667, 0.3333, 0.4883], ["Ga", 0.3333, 0.6667, 0.4883], ["Ga", 0.3333, 0.1667, 0.4883], ["Ga", 0.5, 0.5, 0.4883], ["Ga", 0.6667, 0.8333, 0.4883], ["Ga", 0.5, 0.0, 0.4883], ["Ga", 0.6667, 0.3333, 0.4883], ["Ga", 0.8333, 0.6667, 0.4883], ["Ga", 0.8333, 0.1667, 0.4883], ["N", 0.1667, 0.6667, 0.4746], ["N", 0.3333, 1.0, 0.4746], ["N", 0.1667, 0.1667, 0.4746], ["N", 0.3333, 0.5, 0.4746], ["N", 0.5, 0.8333, 0.4746], ["N", 0.5, 0.3333, 0.4746], ["N", 0.6667, 0.6667, 0.4746], ["N", 0.8333, 1.0, 0.4746], ["N", 0.6667, 0.1667, 0.4746], ["N", 0.8333, 0.5, 0.4746], ["N", 0.0, 0.8333, 0.4746], ["N", 1.0, 0.3333, 0.4746], ["Ga", 0.1667, 0.6667, 0.4328], ["Ga", 0.3333, 1.0, 0.4328], ["Ga", 0.1667, 0.1667, 0.4328], ["Ga", 0.3333, 0.5, 0.4328], ["Ga", 0.5, 0.8333, 0.4328], ["Ga", 0.5, 0.3333, 0.4328], ["Ga", 0.6667, 0.6667, 0.4328], ["Ga", 0.8333, 1.0, 0.4328], ["Ga", 0.6667, 0.1667, 0.4328], ["Ga", 0.8333, 0.5, 0.4328], ["Ga", 0.0, 0.8333, 0.4328], ["Ga", 1.0, 0.3333, 0.4328], ["N", 0.0, 0.5, 0.4191], ["N", 0.1667, 0.8333, 0.4191], ["N", 0.0, 0.0, 0.4191], ["N", 0.1667, 0.3333, 0.4191], ["N", 0.3333, 0.6667, 0.4191], ["N", 0.3333, 0.1667, 0.4191], ["N", 0.5, 0.5, 0.4191], ["N", 0.6667, 0.8333, 0.4191], ["N", 0.5, 0.0, 0.4191], ["N", 0.6667, 0.3333, 0.4191], ["N", 0.8333, 0.6667, 0.4191], ["N", 0.8333, 0.1667, 0.4191], ["Ga", 0.0, 0.5, 0.3774], ["Ga", 0.1667, 0.8333, 0.3774], ["Ga", 0.0, 0.0, 0.3774], ["Ga", 0.1667, 0.3333, 0.3774], ["Ga", 0.3333, 0.6667, 0.3774], ["Ga", 0.3333, 0.1667, 0.3774], ["Ga", 0.5, 0.5, 0.3774], ["Ga", 0.6667, 0.8333, 0.3774], ["Ga", 0.5, 0.0, 0.3774], ["Ga", 0.6667, 0.3333, 0.3774], ["Ga", 0.8333, 0.6667, 0.3774], ["Ga", 0.8333, 0.1667, 0.3774], ["N", 0.1667, 0.6667, 0.3637], ["N", 0.3333, 1.0, 0.3637], ["N", 0.1667, 0.1667, 0.3637], ["N", 0.3333, 0.5, 0.3637], ["N", 0.5, 0.8333, 0.3637], ["N", 0.5, 0.3333, 0.3637], ["N", 0.6667, 0.6667, 0.3637], ["N", 0.8333, 1.0, 0.3637], ["N", 0.6667, 0.1667, 0.3637], ["N", 0.8333, 0.5, 0.3637], ["N", 0.0, 0.8333, 0.3637], ["N", 1.0, 0.3333, 0.3637], ["H", 0.3333, 1.0, 0.3419], ["H", 0.1667, 0.1667, 0.3419], ["H", 0.3333, 0.5, 0.3419], ["H", 0.5, 0.8333, 0.3419], ["H", 0.6667, 0.6667, 0.3419], ["H", 0.6667, 0.1667, 0.3419], ["H", 0.8333, 0.5, 0.3419], ["H", 0.0, 0.8333, 0.3419], ["H", 1.0, 0.3333, 0.3419], ["Ga", 0.0073, 0.5008, 0.0023], ["Ga", 0.1585, 0.8317, 0.9984], ["Ga", 0.9986, 0.0013, 0.9983], ["Ga", 0.1651, 0.3302, 0.0016], ["Ga", 0.3326, 0.664, 0.0027], ["Ga", 0.334, 0.166, 0.0003], ["Ga", 0.4961, 0.4934, 0.9999], ["Ga", 0.6634, 0.8294, 0.0013], ["Ga", 0.4954, 0.9845, 0.9966], ["Ga", 0.6672, 0.329, 0.0006], ["Ga", 0.8346, 0.6674, 0.0023], ["Ga", 0.8345, 0.1634, 0.9976], ["N", 0.1697, 0.672, 0.0145], ["N", 0.3331, 0.9953, 0.0116], ["N", 0.1671, 0.1644, 0.0143], ["N", 0.3316, 0.4955, 0.0141], ["N", 0.4991, 0.8291, 0.0151], ["N", 0.5014, 0.3311, 0.0139], ["N", 0.6635, 0.6612, 0.0135], ["N", 0.8309, 0.9968, 0.0131], ["N", 0.6634, 0.1566, 0.0117], ["N", 0.8354, 0.4991, 0.0138], ["N", 0.9978, 0.8368, 0.0144], ["N", 0.9981, 0.3286, 0.0148], ["Ga", 0.1672, 0.6683, 0.0558], ["Ga", 0.3337, 0.9988, 0.0542], ["Ga", 0.1665, 0.1659, 0.0555], ["Ga", 0.333, 0.499, 0.0559], ["Ga", 0.5003, 0.8341, 0.056], ["Ga", 0.5001, 0.333, 0.0555], ["Ga", 0.666, 0.666, 0.0555], ["Ga", 0.8339, 0.0004, 0.0549], ["Ga", 0.6662, 0.164, 0.0543], ["Ga", 0.8335, 0.4997, 0.0556], ["Ga", 0.0006, 0.835, 0.0556], ["Ga", 0.9993, 0.332, 0.0558], ["N", 0.0, 0.5, 0.0691], ["N", 0.1667, 0.8333, 0.0691], ["N", 0.0, 0.0, 0.0691], ["N", 0.1667, 0.3333, 0.0691], ["N", 0.3333, 0.6667, 0.0691], ["N", 0.3333, 0.1667, 0.0691], ["N", 0.5, 0.5, 0.0691], ["N", 0.6667, 0.8333, 0.0691], ["N", 0.5, 0.0, 0.0691], ["N", 0.6667, 0.3333, 0.0691], ["N", 0.8333, 0.6667, 0.0691], ["N", 0.8333, 0.1667, 0.0691], ["Ga", 0.0, 0.5, 0.1109], ["Ga", 0.1667, 0.8333, 0.1109], ["Ga", 0.0, 0.0, 0.1109], ["Ga", 0.1667, 0.3333, 0.1109], ["Ga", 0.3333, 0.6667, 0.1109], ["Ga", 0.3333, 0.1667, 0.1109], ["Ga", 0.5, 0.5, 0.1109], ["Ga", 0.6667, 0.8333, 0.1109], ["Ga", 0.5, 0.0, 0.1109], ["Ga", 0.6667, 0.3333, 0.1109], ["Ga", 0.8333, 0.6667, 0.1109], ["Ga", 0.8333, 0.1667, 0.1109], ["N", 0.1667, 0.6667, 0.1246], ["N", 0.3333, 1.0, 0.1246], ["N", 0.1667, 0.1667, 0.1246], ["N", 0.3333, 0.5, 0.1246], ["N", 0.5, 0.8333, 0.1246], ["N", 0.5, 0.3333, 0.1246], ["N", 0.6667, 0.6667, 0.1246], ["N", 0.8333, 1.0, 0.1246], ["N", 0.6667, 0.1667, 0.1246], ["N", 0.8333, 0.5, 0.1246], ["N", 0.0, 0.8333, 0.1246], ["N", 1.0, 0.3333, 0.1246], ["Ga", 0.1667, 0.6667, 0.1664], ["Ga", 0.3333, 1.0, 0.1664], ["Ga", 0.1667, 0.1667, 0.1664], ["Ga", 0.3333, 0.5, 0.1664], ["Ga", 0.5, 0.8333, 0.1664], ["Ga", 0.5, 0.3333, 0.1664], ["Ga", 0.6667, 0.6667, 0.1664], ["Ga", 0.8333, 1.0, 0.1664], ["Ga", 0.6667, 0.1667, 0.1664], ["Ga", 0.8333, 0.5, 0.1664], ["Ga", 0.0, 0.8333, 0.1664], ["Ga", 1.0, 0.3333, 0.1664], ["N", 0.0, 0.5, 0.1801], ["N", 0.1667, 0.8333, 0.1801], ["N", 0.0, 0.0, 0.1801], ["N", 0.1667, 0.3333, 0.1801], ["N", 0.3333, 0.6667, 0.1801], ["N", 0.3333, 0.1667, 0.1801], ["N", 0.5, 0.5, 0.1801], ["N", 0.6667, 0.8333, 0.1801], ["N", 0.5, 0.0, 0.1801], ["N", 0.6667, 0.3333, 0.1801], ["N", 0.8333, 0.6667, 0.1801], ["N", 0.8333, 0.1667, 0.1801], ["Ga", 0.0, 0.5, 0.2219], ["Ga", 0.1667, 0.8333, 0.2219], ["Ga", 0.0, 0.0, 0.2219], ["Ga", 0.1667, 0.3333, 0.2219], ["Ga", 0.3333, 0.6667, 0.2219], ["Ga", 0.3333, 0.1667, 0.2219], ["Ga", 0.5, 0.5, 0.2219], ["Ga", 0.6667, 0.8333, 0.2219], ["Ga", 0.5, 0.0, 0.2219], ["Ga", 0.6667, 0.3333, 0.2219], ["Ga", 0.8333, 0.6667, 0.2219], ["Ga", 0.8333, 0.1667, 0.2219], ["N", 0.1667, 0.6667, 0.2355], ["N", 0.3333, 1.0, 0.2355], ["N", 0.1667, 0.1667, 0.2355], ["N", 0.3333, 0.5, 0.2355], ["N", 0.5, 0.8333, 0.2355], ["N", 0.5, 0.3333, 0.2355], ["N", 0.6667, 0.6667, 0.2355], ["N", 0.8333, 1.0, 0.2355], ["N", 0.6667, 0.1667, 0.2355], ["N", 0.8333, 0.5, 0.2355], ["N", 0.0, 0.8333, 0.2355], ["N", 1.0, 0.3333, 0.2355], ["H", 0.3333, 1.0, 0.2573], ["H", 0.1667, 0.1667, 0.2573], ["H", 0.3333, 0.5, 0.2573], ["H", 0.5, 0.8333, 0.2573], ["H", 0.6667, 0.6667, 0.2573], ["H", 0.6667, 0.1667, 0.2573], ["H", 0.8333, 0.5, 0.2573], ["H", 0.0, 0.8333, 0.2573], ["H", 1.0, 0.3333, 0.2573], ["Sc", 0.6573, 0.6367, 0.9386], ["B", 0.7177, 0.3741, 0.7871], ["N", 0.906, 0.1417, 0.7799], ["Sc", 0.7086, 0.6578, 0.6585], ["O", 0.6486, 0.7783, 0.6373], ["O", 0.2752, 0.5229, 0.7289], ["B", 0.0614, 0.9511, 0.6957], ["B", 0.1107, 0.986, 0.65], ["O", 0.0065, 0.5643, 0.8637], ["O", 0.485, 0.4804, 0.9599], ["O", 0.8138, 0.7558, 0.7624], ["O", 0.0885, 0.6583, 0.8094], ["N", 0.1671, 0.895, 0.6405], ["Sc", 0.9939, 0.4474, 0.8245], ["B", 0.4899, 0.8124, 0.8344], ["O", 0.4074, 0.7563, 0.8594], ["B", 0.6609, 0.0454, 0.651], ["Sc", 0.2097, 0.6164, 0.875], ["N", 0.8845, 0.1842, 0.9567], ["O", 0.6621, 0.4877, 0.918], ["O", 0.2982, 0.7528, 0.7617], ["B", 0.0183, 0.1863, 0.9578], ["B", 0.5184, 0.1247, 0.7743], ["O", 0.9665, 0.989, 0.7035], ["N", 0.4794, 0.9135, 0.956], ["O", 0.6211, 0.3975, 0.8037], ["N", 0.5494, 0.5871, 0.8673], ["O", 0.7556, 0.7889, 0.9093], ["O", 0.4616, 0.0861, 0.8003], ["Sc", 0.3141, 0.9858, 0.8796], ["O", 0.3606, 0.975, 0.7054], ["N", 0.9464, 0.9882, 0.8917], ["Sc", 0.2796, 0.8638, 0.8019], ["N", 0.6603, 0.3567, 0.6371], ["B", 0.8787, 0.8404, 0.8922], ["O", 0.8715, 0.7, 0.8201], ["B", 0.7925, 0.4344, 0.6504], ["O", 0.362, 0.6801, 0.6383], ["O", 0.6714, 0.9834, 0.9029], ["N", 0.5023, 0.4605, 0.6428], ["B", 0.4666, 0.4801, 0.883], ["O", 0.4894, 0.1235, 0.864], ["B", 0.9684, 0.7086, 0.9491], ["O", 0.4298, 0.8065, 0.809], ["Sc", 0.7811, 0.8526, 0.7271], ["N", 0.7962, 0.3934, 0.7263], ["O", 0.147, 0.8776, 0.7712], ["Sc", 0.1738, 0.0245, 0.9403], ["B", 0.6656, 0.274, 0.7361], ["O", 0.7983, 0.3381, 0.8072], ["Sc", 0.1663, 0.5456, 0.7586], ["N", 0.9269, 0.4544, 0.6406], ["O", 0.803, 0.3314, 0.9049], ["N", 0.0127, 0.0506, 0.9578], ["Sc", 0.0257, 0.7387, 0.8457], ["O", 0.1505, 0.3129, 0.9605], ["Sc", 0.8201, 0.5144, 0.8895], ["B", 0.8902, 0.5036, 0.7467], ["B", 0.1031, 0.2995, 0.8494], ["B", 0.7996, 0.4501, 0.7009], ["O", 0.7836, 0.1118, 0.6349], ["O", 0.2192, 0.8992, 0.8418], ["B", 0.2293, 0.5869, 0.6488], ["N", 0.2136, 0.1017, 0.8973], ["N", 0.4084, 0.5497, 0.6849], ["Sc", 0.515, 0.3049, 0.9351], ["Sc", 0.3578, 0.0193, 0.6622], ["N", 0.0277, 0.6106, 0.7425], ["B", 0.0087, 0.3904, 0.6519], ["B", 0.5228, 0.3368, 0.6415], ["Sc", 0.5328, 0.7956, 0.6707], ["O", 0.6783, 0.3278, 0.9616], ["N", 0.1465, 0.4475, 0.6371], ["B", 0.4323, 0.4897, 0.664], ["O", 0.1901, 0.529, 0.9134], ["Sc", 0.8646, 0.3651, 0.944], ["O", 0.6319, 0.8741, 0.8407], ["B", 0.2608, 0.2502, 0.8889], ["Sc", 0.3122, 0.4839, 0.9356], ["Sc", 0.7854, 0.071, 0.8216], ["Sc", 0.9578, 0.7108, 0.7816], ["B", 0.6761, 0.7061, 0.7729], ["O", 0.875, 0.6904, 0.6362], ["N", 0.0119, 0.0207, 0.6403], ["O", 0.9691, 0.2902, 0.6718], ["N", 0.1094, 0.8168, 0.9584], ["Sc", 0.6555, 0.1461, 0.888], ["N", 0.4772, 0.1005, 0.9201], ["Sc", 0.6131, 0.2495, 0.8325], ["O", 0.1583, 0.4429, 0.851], ["N", 0.519, 0.9969, 0.6427], ["Sc", 0.027, 0.6903, 0.6636], ["O", 0.354, 0.661, 0.9631], ["B", 0.4644, 0.062, 0.723], ["O", 0.6317, 0.8061, 0.9618], ["O", 0.8435, 0.6896, 0.9619], ["Sc", 0.8172, 0.9894, 0.9276], ["O", 0.596, 0.7252, 0.7525], ["O", 0.0494, 0.8221, 0.7011], ["O", 0.4535, 0.022, 0.7516], ["O", 0.4051, 0.2043, 0.639], ["O", 0.1745, 0.6426, 0.6678], ["O", 0.6946, 0.4271, 0.8577], ["O", 0.6884, 0.002, 0.6769], ["O", 0.6987, 0.7591, 0.691], ["Sc", 0.5118, 0.8434, 0.7603], ["O", 0.3361, 0.1724, 0.9609], ["Sc", 0.908, 0.0912, 0.6696], ["B", 0.0029, 0.2522, 0.7966], ["O", 0.8213, 0.5011, 0.7716], ["B", 0.3719, 0.6067, 0.7099], ["O", 0.5754, 0.1873, 0.7147], ["N", 0.7983, 0.5117, 0.6773], ["O", 0.9075, 0.7466, 0.8799], ["O", 0.4418, 0.752, 0.7108], ["O", 0.6254, 0.6574, 0.7985], ["N", 0.3775, 0.3739, 0.9015], ["B", 0.4808, 0.0066, 0.9369], ["B", 0.4912, 0.7755, 0.9499], ["B", 0.7785, 0.059, 0.7666], ["O", 0.1744, 0.0428, 0.6781], ["Sc", 0.6667, 0.5635, 0.8295], ["O", 0.0755, 0.3958, 0.7884], ["N", 0.6341, 0.255, 0.7652], ["O", 0.4848, 0.7041, 0.9228], ["O", 0.7332, 0.1692, 0.8495], ["N", 0.0026, 0.2254, 0.8274], ["N", 0.1451, 0.2272, 0.8705], ["B", 0.0834, 0.0894, 0.8839], ["O", 0.6602, 0.0036, 0.7849], ["O", 0.9586, 0.6206, 0.9276], ["Sc", 0.1895, 0.8154, 0.7353], ["Sc", 0.5839, 0.7864, 0.882], ["Sc", 0.1762, 0.6826, 0.9362], ["O", 0.0393, 0.508, 0.9642], ["O", 0.2353, 0.7918, 0.8999], ["O", 0.7398, 0.0005, 0.7395]]}, "definitions": "The barrier for holes is the channel's valence edge less the insulator's, and that for electrons is the insulator's conduction edge less the channel's. By our own rule, the glass's valence edge passes over one filled level for every 20 anions, which in oxides usually puts it 0.2 to 0.7 eV under the highest, and with nitrogen can put it further. Its conduction edge passes over up to as many empty levels that are spread over fewer than ten atoms.", "run_times": ["r²SCAN and HSE06 on the channel's crystal (4 atoms): 11 s on 16 vCPUs (Intel Xeon).", "melt, quench and vibrations of the glass with PET-MAD, 6 runs (120 atoms): 2,252 to 2,642 s each on 4 vCPUs (AMD EPYC).", "r²SCAN relaxation of the glass in the DFT code, 6 runs (120 atoms): 533 to 1,695 s each on 16 vCPUs (AMD EPYC, Intel Xeon).", "levels of the glass in the DFT code, once with HSE06 and twice with dielectric-dependent PBE0, 6 runs (120 atoms): 348 to 788 s each on 16 vCPUs (Intel Xeon).", "melt and quench of the insulator on the channel with PET-MAD, 10 runs (305 atoms): 842 to 1,966 s each on 16 vCPUs (AMD EPYC, Intel Xeon).", "r²SCAN relaxation of the stack in the DFT code, 10 runs (395 atoms): 420 to 1,782 s each on 16 vCPUs (Intel Xeon)."]}